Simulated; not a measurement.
{"formula": "TiNiSn", "space_group": "F-43m", "property": "relaxed structure and ground state", "method": {"name": "r²SCAN+D4", "program": "dft", "in_general": "The crystal is relaxed with density functional theory in a plane-wave PAW code, using r²SCAN+D4, with spin. That is r²SCAN, a meta-GGA functional, with the D4 correction for dispersion forces. DFT starts from a learned potential's guess (PET-MAD or PET-OMat) where that lies near the starting structure, and from the starting structure too where the guess goes far. A few collinear magnetic orders are tried wherever a moment survives, and the relaxation keeps the starting symmetry unless such an order lowers it. All this is at 0 K, for perfectly ordered crystals, without zero-point energy, spin–orbit coupling or a Hubbard U. D4 adds an attraction between pairs of atoms, whose strength goes by their elements, their numbers of neighbours and their estimated charges, and a term for triples. For many elements the pairs' strength can change abruptly with the number of neighbours, which put steps of up to 40 meV per atom in the energies of their measured crystals as we scaled the cells. Such steps turned up with Be, Na, Mg, K, Ca, Cr, Mn, Fe, Co, Ni, Rb, Sr, Tc, Ru, Pd, In, Sn, Cs, Ba, Eu, Re, Os, Tl and Pb, though seldom with some of them. Smaller ones, of up to about 7 meV per atom, also turned up with some of the other elements, most often Mo and W."}, "notes": ["The dispersion term of r²SCAN+D4 can change abruptly with an atom's number of neighbours. As we scaled measured crystals' cells, this put steps of up to 12 meV per atom in the energies of some with Ni, and of up to 7 meV per atom in the energies of some with Sn. We didn't check this crystal or its elements' references for such a step. One could make its cell and energy wrong."], "values": {"volume_Å3_per_atom": 17.03, "density_g_per_cm3": 7.32, "formation_energy_eV_per_atom": -0.592, "band_gap_eV": 0.55, "least_direct_gap_eV": 1.38, "magnetic_order": "none"}, "structure": {"cell": {"a": 5.89}, "sites": [["Ti", "4a", 0, 0, 0], ["Ni", "4c", 0.25, 0.25, 0.25], ["Sn", "4b", 0.5, 0.5, 0.5]], "relaxed_in": "r²SCAN+D4", "starting_structure": "a calculated one from the Materials Project", "before_relaxation": {"space_group": "F-43m", "cell": {"a": 5.907}, "sites": [["Ti", "4a", 0, 0, 0], ["Ni", "4c", 0.25, 0.25, 0.25], ["Sn", "4b", 0.5, 0.5, 0.5]]}}, "notes_on_the_results": {"notes": ["Relaxed TiNiSn: space group F-43m, 3 atoms in the primitive cell, 17.03 Å³ per atom, 7.32 g/cm³", "Neighbours: Ti has 4 Ni at 2.55 Å and 6 Sn at 2.95 Å. Ni has 4 Ti at 2.55 Å and 4 Sn at 2.55 Å. Sn has 4 Ni at 2.55 Å and 6 Ti at 2.95 Å.", "Formation energy: −0.592 eV per atom, from ω-Ti (space group P6/mmm; r²SCAN+D4 puts this form 18 meV per atom lower than hcp Ti), ferromagnetic fcc Ni (space group Fm-3m) and grey Sn (space group Fd-3m).", "Magnetism: no moments survive from a start with parallel spins.", "Band gap (r²SCAN+D4): 0.55 eV, indirect, from Γ to X. The least direct gap is 1.38 eV, at a point near k = (0.26, 0.17, 0). Here k is in the reciprocal axes of the conventional cell."]}, "run_times": {"this_calculation": ["r²SCAN+D4 single point, 3 runs (3 atoms): from 3 s (1,024 k-points) to 4 s (6×6×6 k-mesh, spin-polarised) on 4 vCPUs (AMD EPYC), summing to 10 s.", "r²SCAN+D4 relaxation (3 atoms, 7×7×7 k-mesh, 4 steps): 5 s on 4 vCPUs (AMD EPYC).", "r²SCAN+D4 single point with band energies, 3 runs (3 atoms, 432 k-points): from 3 s (bands at 21 k-points) to 5 s (bands at 28 k-points) on 4 vCPUs (AMD EPYC), summing to 12 s.", "Together these used 1.8 vCPU-minutes."]}}